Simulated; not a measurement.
{"formula": "AuSe6Br2", "space_group": "P-1", "property": "band gap", "method": {"name": "HSE06, without phonons or spin–orbit coupling, but for the values that name the coupling", "program": "dft", "known_error": "We have no test on such magnets, and in our tests on 44 magnetic insulators of 3d metals HSE06 missed the measured gap by 0.7 eV on average."}, "notes": ["Whether the gap is direct is judged in the zone of the magnetic cell, which is twice as large as the crystal's primitive cell and folds its bands.", "That is with the moments along c, and is only an estimate, since a magnet's band edges may be other states in the two methods.", "The remaining notes are on the crystal's structure and ground state.", "A non-collinear magnetic order, of which none was calculated, may be lower.", "r²SCAN+rVV10 can choose the wrong magnetic order, or give one to a crystal that really has none."], "structure": {"cell": {"a": 4.299, "b": 7.752, "c": 8.038, "alpha": 66.51, "beta": 87.55, "gamma": 83.39}, "sites": [["Au", "1a", 0, 0, 0], ["Se", "2i", 0.0752, 0.516, 0.7634], ["Se", "2i", 0.1637, 0.7223, 0.2888], ["Se", "2i", 0.1562, 0.2231, 0.4809], ["Br", "2i", 0.429, 0.8392, 0.8493]], "relaxed_in": "r²SCAN+rVV10", "starting_structure": "a calculated one, made by putting other elements into a structure from the Materials Project or the Crystallography Open Database and relaxing it with the learned potential PET-OMat"}, "values": {"band_gap_eV": 0.87, "gap_type": "indirect", "least_direct_gap_eV": 1.03, "band_gap_with_spin_orbit_eV": 0.86, "sizes_of_the_largest_moments_within_atomic_spheres_μB": {"Au": 0.32, "Br": 0.13}}, "ground_state": {"method": "r²SCAN+rVV10", "program": "dft", "energy_above_hull_meV_per_atom": 27, "band_gap_eV": 0.28, "band_gap_with_spin_orbit_eV": 0.27, "magnetic_order": "antiferromagnetic"}, "notes_on_the_results": {"notes": ["The gap with spin–orbit coupling is HSE06's, less the 0.01 eV that the coupling takes from the gap in r²SCAN+rVV10 on this structure.", "The coupling changes the ground state's gap by at most a third, and on average narrows its direct gaps by under a third of the least one, so the bands are taken not to be inverted by it."]}, "run_times": {"this_property": ["HSE06 single point with band energies, 3 runs (18 atoms, 20 k-points, spin-polarised): from 50 s (bands at 12 k-points) to 55 s (bands at 14 k-points) on 32 vCPUs, summing to 2.6 min."]}}